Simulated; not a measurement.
{"formula": "SbF3", "space_group": "Ama2", "property": "a structure, formation energy and energy above competing phases from up to four learned potentials", "method": {"name": "a look by learned potentials, starting from the crystal as relaxed in r²SCAN+rVV10", "program": "UPET 0.3.1; MACE 0.3.16; ASE 3.30", "run_in": "the learned potential PET-MAD", "as_run": ["Learned potentials relaxed the crystal again, with its symmetry kept, so the structure and all values here come from their relaxations and not from DFT's. They give no moments and no gap. This is PET-MAD's structure."], "in_general": "Up to four learned potentials, and not DFT, relax the crystal, its elements and its likeliest competing phases: PET-MAD 1.6 and PET-OMATPES, which learned r²SCAN, and PET-OMat and MACE-MPA-0, which learned PBE. The first that suits it gives the values. None has dispersion or tells magnetic orders apart. For nine in ten dense, nonmagnetic crystals, volume was within 1% of r²SCAN's, and energy above competing phases within 25 meV per atom. ASE relaxes each structure, and our own scripts compare their energies. A gas is taken as a solid, with a fixed correction to r²SCAN's gas in the potentials that learned that functional.", "caveats": ["This crystal's bonds form no network in three dimensions. If its parts are held together only weakly, the volume can be far off, since the energy then changes little with the gaps between them and no potential has dispersion."]}, "notes": ["potential | learned from | space group | volume (Å³ per atom) | formation energy (eV per atom) | height above the lowest mixture (meV per atom) | height above the formula's lowest other listed structure (meV per atom)", "Fixed settings of the potentials' relaxations of a crystal and its competing phases, unless a run says otherwise: BFGS moves the atoms and the cell together, in steps of up to 0.15 Å, until the forces are under 0.003 eV/Å or ten energies in a row lie within 0.04 meV per atom. It stops after 300 steps, or fewer in a cell of over 20 atoms, and has then settled only if its energy moved by under 2 meV per atom in the last fifth of those steps."], "caution": "Some of these results are doubtful; see the notes after them.", "values": {"volume_in_a_learned_potential_at_its_own_relaxed_structure_in_Å³_per_atom": 15.96, "formation_energy_in_a_learned_potential_at_its_own_relaxed_structures_in_eV_per_atom": -2.467, "energy_above_competing_phases_in_a_learned_potential_at_its_own_relaxed_structures_in_meV_per_atom": -81}, "structure": {"cell": {"a": 7.207, "b": 7.296, "c": 4.722}, "sites": [["Sb", "4b", 0.25, 0.2061, 0], ["F", "4b", 0.25, 0.4616, 0.1397], ["F", "8c", 0.0715, 0.2945, 0.7154]], "relaxed_in": "r²SCAN+rVV10", "starting_structure": "a measured one from the Crystallography Open Database"}, "notes_on_the_results": {"notes": ["Learned potentials relaxed the crystal again, with its symmetry kept, so the structure and all values here come from their relaxations and not from DFT's. They give no moments and no gap. This is PET-MAD's structure.", "Relaxed SbF₃: space group Ama2, 8 atoms in the primitive cell, 15.96 Å³ per atom, 4.65 g/cm³", "{\"group\": \"Ama2\", \"cell\": {\"a\": 7.286, \"b\": 7.368, \"c\": 4.757}, \"sites\": [[\"Sb\", \"4b\", 0.25, 0.2078, 0], [\"F\", \"4b\", 0.25, 0.4613, 0.1402], [\"F\", \"8c\", 0.0726, 0.2949, 0.7176]]}", "Neighbours: Sb has 6 F (3 at 1.97 to 1.98 and 3 at 2.50 to 2.57 Å) [SbF₃ trigonal pyramid]. F1 has 2 Sb at 1.98 and 2.50 Å (156° apart). F2 has 2 Sb at 1.97 and 2.57 Å (151° apart).", "The strongest bonds, judged by their lengths, form chains, and the shortest contact between those is Sb–F at 2.57 Å.", "PET-MAD | r²SCAN | Ama2 | 15.96 | −2.467 | −81 | 2", "PET-OMATPES | r²SCAN | Ama2 | 15.58 | −2.511 | −86 | −1", "PET-OMat | PBE | Ama2 | 17.60 | −2.341 | −102 | −8", "MACE-MPA-0 | PBE | Ama2 | 18.83 | −2.345 | −100 | −1", "Each potential's energies are on its own scale. It relaxed the elements too, and the listed phases that were likeliest to compete: 2 compounds of other formulas and 2 other structures of this formula. In PET-MAD the energy above these competing phases is −81 meV per atom, which is the height above the mixture. The crystal lies within 5 meV per atom of the lowest other listed structure in that potential, which counts as a tie.", "In each potential, the lowest mixture is 96% Sb₂F₇ (from the Materials Project, space group P2_1/m) and 4% elemental Sb (space group R-3m), by atoms. In PET-MAD and PET-OMATPES, the formula's lowest other listed structure is SbF₃ (structure by analogy, space group Pnma, relaxed from Pna2_1). In PET-OMat and MACE-MPA-0, it is SbF₃ (structure by analogy, space group Pnma).", "In PET-OMat and MACE-MPA-0, which learned PBE, the volume is at least 10% larger than in PET-MAD and PET-OMATPES, which learned r²SCAN, where about 2% is usual. This crystal's bonds form no network in three dimensions. If its parts are held together only weakly, the volume can be far off, since the energy then changes little with the gaps between them and no potential has dispersion.", "Relaxing the crystal took 13 steps in PET-MAD, 31 steps in PET-OMATPES (from PET-MAD's result), 36 steps in PET-OMat and 36 steps in MACE-MPA-0."]}, "run_times": {"this_calculation": ["The learned potentials MACE-MPA-0, PET-MAD, PET-OMat and PET-OMATPES, relaxation in each, 9 runs: from 23 s (2 atoms) to 3.8 min (152 atoms) on 4 vCPUs (AMD EPYC), summing to 11 min."]}}